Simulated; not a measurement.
{"formula": "Ca5Ag6In", "space_group": "Immm", "property": "optical response and colour of a metal", "method": {"name": "r²SCAN", "program": "dft", "known_error": "In our tests on 21 metals, its reflectance near 633 nm missed the measured one by 4 percentage points in the median, but by 19 to 28 in copper, TiN and AuAl₂, and in an earlier test by 38 in VN."}, "notes": ["The spectrum is that of independent particles, without local fields or spin–orbit coupling. The free electrons' damping isn't calculated, but taken as 0.1 eV. The transitions between bands are smeared by 0.1 eV, and their lifetimes, which would smooth peaks and dips, are left out.", "A reflectance is a flat surface's at normal incidence, and the colour is that of its mirror reflection in daylight. They and ε are means over polarisations. The film is free-standing and has that mean ε, and the sunlight is AM1.5G. The sphere is far smaller than the wavelength, and a value for a range is a mean over photon energy.", "r²SCAN puts the filled d bands of Ag too high, so any transitions from them begin too low, in a true metal by some tenths of an eV.", "The lowest plasmon is taken as the first energy at which ε₁ rises through zero with an ε₂ under 2, or under 5 if that zero is sharp. The strongest peak of energy loss can lie far higher. Over 8 eV ε₁ often grazes zero, so the plasmon can be many eV wide, and another zero could have counted. Its energy hasn't been tested against measurement."], "structure": {"cell": {"a": 5.124, "b": 7.34, "c": 15.281}, "sites": [["Ca", "2a", 0, 0, 0], ["Ca", "4i", 0, 0, 0.335], ["Ca", "4j", 0.5, 0, 0.1688], ["Ag", "4h", 0, 0.2428, 0.5], ["Ag", "8l", 0, 0.258, 0.1593], ["In", "2d", 0.5, 0, 0.5]], "relaxed_in": "r²SCAN", "starting_structure": "a calculated one from the Alexandria database"}, "values": {"unscreened_plasma_energy_of_free_electrons_eV": 4.15, "least_unscreened_plasma_energy_over_polarisations_eV": 3.79, "polarisation_of_plasmon_and_onset": "along b", "lowest_plasmon_eV": 10.44, "interband_onset_eV": null, "reflectance_percent": {"450 nm": 64, "550 nm": 70, "633 nm": 73, "650 nm": 74}, "permittivity_at_633_nm": {"ε1": -12, "ε2": 8.8}, "interband_ε2": {"0.5 eV": 106, "0.75 eV": 61, "1 eV": 32, "1.25 eV": 20, "1.5 eV": 15, "2 eV": 8.4, "3 eV": 3.5, "5 eV": 3.4}, "plasmonic_quality_−ε1/ε2_at_633_nm": 1.3, "colour_CIELAB": {"L*": 87, "a*": 0, "b*": 5, "C*": 5}, "sunlight_absorbed_by_an_opaque_piece_percent": 25, "daylight_through_a_10_nm_film_percent": 43, "width_of_hyperbolic_range_eV": 0.0, "absorption_of_a_small_sphere_in_water_um2_per_um3": {"400 to 700 nm": 37, "700 to 1350 nm": 3.8}, "mean_interband_ε2_from_800_to_2500_nm": 42}, "ground_state": {"method": "r²SCAN", "program": "dft", "energy_above_hull_meV_per_atom": 80, "magnetic_order": "none"}, "notes_on_the_results": {"notes": ["The free electrons' plasma energy is 4.15 eV (3.9 along a, 4.7 along b and 3.8 along c). The plasmon is given for light polarised along b, where the crystal conducts best. That polarisation's ε₁ first rises through zero at 4.36 eV, but with an ε₂ of 2.7 that is too damped to count as a plasmon. With such a loss a zero counts only if its width is under a fifth of its energy, and this one's width is 1.04 eV. The lowest zero that is sharp, or has little loss, is the plasmon at 10.44 eV.", "Up to 8 eV, the mean ε₂ of the transitions between bands has a local peak of 3.8 at 4.7 eV. For light polarised along b, the ε₂ of the transitions between bands is already over 1 at 0.3 eV, the lowest energy that is looked at, so no onset is given. A clear window, in which it stays under 1 just above the plasmon, is looked for only where the plasmon lies under 5 eV.", "At 633 nm, depending on the polarisation, it reflects 69% along a, 73% along b and 77% along c, a contrast of 8 points.", "Between 0.5 and 5 eV, a small sphere of it in water absorbs with its most prominent peak at 3.28 eV, where its cross-section for each volume is 105 μm² per μm³ and ε is −3.3 + 3.1i for the polarisation that absorbs most. The sphere's plasmon needs ε₁ near −3.5 and a small ε₂.", "From 5.11 eV to 5.54 eV, ε₁ is negative for one polarisation and positive for another, and that is the widest of several such stretches. But to count as hyperbolic it has to be larger in size than ε₂ in both, and no such range is 0.05 eV wide. Within that stretch it comes nearest at 5.37 eV, where ε is −0.15 + 3.9i along a, 0.13 + 3.6i along b and −0.11 + 3.4i along c.", "The remaining notes are on the crystal's structure and ground state.", "The crystal's relaxation began in space group C2/m with 12 atoms in the primitive cell, and ended within 0.03 Å of the higher symmetry of space group Immm."]}, "run_times": {"this_property": ["r²SCAN single point with independent-particle optics (12 atoms, 192 k-points, 106 empty bands, k·p interpolation between the k-points): 41 min on 16 vCPUs (AMD EPYC)."]}}